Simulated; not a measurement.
{"formula": "NbMoIrPt", "space_group": "Pmmm", "property": "Bader charges", "method": {"name": "r²SCAN, with Bader's analysis of the density", "program": "our DFT code", "known_error": "In our tests on over 100 crystals, our DFT code's and VASP's mean charges of an element differed by 0.01 e in the median, and by about 0.3 e at most, in perchlorates, where our DFT code's match a calculation with all the electrons."}, "notes": ["A Bader charge is not an oxidation state: in a salt it's usually smaller, and in an alloy it also counts how the atoms share the space.", "Our own script averages the atoms' charges, and gives any maximum of the density on a bond between two like atoms of a non-metal or metalloid to those atoms.", "Electrons between the atoms, as in an electride, count as an atom's unless the density has a maximum there.", "The values leave out spin–orbit coupling."], "values": {"mean_charges_e": {"Nb": 1.34, "Mo": 0.67, "Ir": -0.95, "Pt": -1.07}, "mean_basin_volumes_Å3": {"Nb": 12.1, "Mo": 13.6, "Ir": 17.9, "Pt": 17.9}}, "structure": {"cell": {"a": 3.926, "b": 3.928, "c": 3.998}, "sites": [["Nb", "1a", 0, 0, 0], ["Mo", "1f", 0.5, 0.5, 0], ["Ir", "1d", 0.5, 0, 0.5], ["Pt", "1g", 0, 0.5, 0.5]], "relaxed_in": "r²SCAN", "starting_structure": "a calculated one from the Alexandria database"}, "ground_state": {"method": "r²SCAN", "program": "our DFT code", "energy_above_hull_meV_per_atom": 15, "magnetic_order": "none"}, "run_times": {"this_property": ["Our DFT code, r²SCAN single point with Bader charges (4 atoms, 3,380 k-points): 36 s on 4 vCPUs (AMD EPYC)."]}}